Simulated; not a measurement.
{"formula": "Na3Gd(CO3)3", "space_group": "Ama2", "property": "Bader charges", "method": {"name": "r²SCAN, with Bader's analysis of the density", "program": "our DFT code", "known_error": "In our tests on over 100 crystals, our DFT code's and VASP's mean charges of an element differed by 0.01 e in the median, and by about 0.3 e at most, in perchlorates, where our DFT code's match a calculation with all the electrons."}, "notes": ["A Bader charge is not an oxidation state: in a salt it's usually smaller, and in an alloy it also counts how the atoms share the space.", "Our own script averages the atoms' charges, and gives any maximum of the density on a bond between two like atoms of a non-metal or metalloid to those atoms.", "The remaining notes are on the crystal's structure and ground state.", "The gap in r²SCAN is typically 20 to 30% too narrow, by our tests.", "r²SCAN can choose the wrong magnetic order, or give one to a crystal that really has none."], "caution": "The crystal's structure or ground state is in some doubt; see the notes after the results.", "values": {"mean_charges_e": {"Na": 0.9, "Gd": 2.25, "C": 2.36, "O": -1.34}, "mean_basin_volumes_Å3": {"Na": 8.2, "Gd": 13.8, "C": 3.4, "O": 15.3}}, "structure": {"cell": {"a": 9.917, "b": 10.948, "c": 7.088}, "sites": [["Na", "4a", 0, 0, 0], ["Na", "4b", 0.25, 0.0181, 0.3167], ["Na", "4b", 0.25, 0.2955, 0.4301], ["Gd", "4b", 0.25, 0.2279, 0.9291], ["C", "4b", 0.25, 0.0122, 0.702], ["C", "8c", 0.0013, 0.2947, 0.7563], ["O", "4b", 0.25, 0.0097, 0.8864], ["O", "4b", 0.25, 0.1169, 0.6215], ["O", "4b", 0.25, 0.4128, 0.108], ["O", "8c", 0.0119, 0.1935, 0.8447], ["O", "8c", 0.1093, 0.3589, 0.7303], ["O", "8c", 0.1134, 0.1662, 0.1982]], "relaxed_in": "r²SCAN", "starting_structure": "a measured one from the Crystallography Open Database"}, "ground_state": {"method": "r²SCAN", "program": "our DFT code", "energy_above_hull_meV_per_atom": 0, "magnetic_order": "ferromagnetic", "kind_of_order_is_decided_in_this_method": false}, "notes_on_the_results": {"notes": ["The basins leave out 3% of the cell, where the density is under 0.001 electrons per bohr³.", "The remaining notes are on the crystal's structure and ground state.", "The magnetic order is undecided, since the lowest states are too close to rank with confidence.", "The gap depends on the order: in r²SCAN and on the same k-points, another state, with opposed spins and no net moment, has a gap that is 0.06 eV wider."]}, "run_times": {"this_property": ["Our DFT code, r²SCAN single point with Bader charges (32 atoms, 108 k-points, spin-polarised): 72 s on 16 vCPUs (AMD EPYC)."]}}